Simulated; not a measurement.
{"formula": "ZnMn2O4", "space_group": "I4_1/amd", "property": "refractive index and optical absorption", "method": {"name": "r²SCAN+U by independent particles, moved to HSE06's gap, without excitons, local fields, phonons or spin–orbit coupling", "program": "dft", "known_error": "We have no test on magnets, and in our tests on 54 other crystals with direct gaps over 1.2 eV, it missed the refractive index measured below the gap by 3% on average."}, "notes": ["In a magnet one shift for all transitions is crude, and those within an ion's own shell, which colour many such crystals, are missing. Its magnetic order, with its orbitals, has less symmetry than the given structure, and so adds to any difference between polarisations. Domains, or warmth, would average that part out.", "The onsets share the error of HSE06's gap. In our tests on 44 magnetic insulators of 3d metals, HSE06 missed the measured gap, mostly an edge of absorption, by 0.7 eV on average, and was usually too wide.", "Coordinates of k are in the reciprocal axes of the conventional cell.", "The remaining notes are on the crystal's structure and ground state.", "In our tests on oxides, the gap in r²SCAN with a U missed measured ones by 0.5 eV on average, and was about as often too wide as too narrow.", "r²SCAN+U can choose the wrong magnetic order, or give one to a crystal that really has none."], "caution": "Some of these results are doubtful; see the notes after them.", "values": {"refractive_index_at_long_wavelengths": 2.12, "electronic_permittivity": 4.49, "refractive_index_at_589_nm": 2.2, "refractive_index_at_589_nm_by_polarisation": {"across c": 2.29, "along c": 2.02}, "birefringence_at_long_wavelengths": 0.275, "birefringence_at_589_nm": 0.288, "abbe_number": 16, "onset_of_direct_absorption_at_1_per_μm_eV": 3.02, "onset_above_band_gap_eV": 0.09, "onset_of_direct_absorption_at_10_per_μm_eV": 3.54, "direct_absorption_at_589_nm_per_μm": 0, "efficiency_of_an_ideal_solar_cell_0.5_μm_thick_by_direct_absorption_percent": 4.1}, "measured": ["Measured: refractive index 2.1 (at 589 nm, least principal value).", "Measured: refractive index 2.35 (hetaerolite, at 589 nm, in the basal plane).", "Measured: refractive index 2.1 (hetaerolite, at 589 nm, along c).", "Measured: refractive index 2.14 (hetaerolite, at 589 nm, along c).", "Measured: refractive index 2.34 (hetaerolite, at 589 nm, in the basal plane)."], "structure": {"origin_choice": 2, "cell": {"a": 5.721, "c": 9.265}, "sites": [["Zn", "4a", 0, 0.75, 0.125], ["Mn", "8d", 0, 0, 0.5], ["O", "16h", 0, 0.0237, 0.2546]], "relaxed_in": "r²SCAN+U (U = 1.7 eV on Mn)", "starting_structure": "a measured one from the Crystallography Open Database"}, "ground_state": {"method": "r²SCAN+U", "program": "dft", "energy_above_hull_meV_per_atom": 0, "magnetic_order": "antiferromagnetic"}, "notes_on_the_results": {"notes": ["Every transition is moved up by 1.46 eV, which makes the least direct gap 3.02 eV, as in HSE06. The band gap in HSE06 is 2.93 eV, and without phonons nothing is absorbed between the two.", "The transition across r²SCAN+U's least direct gap, at a point near k = (0.47, 0.47, 0.5), is weak: its Kane energy 2|p|²/m is 0.16 eV, as a mean over polarisations (0.00 across c and 0.49 along c). The first transition at that point whose mean Kane energy is 1 eV or more lies 2.62 eV higher.", "Some polarisation reaches 1 per μm at 3.02 eV, and at 3.24 eV all of them do, a spread of 0.22 eV. By axis, it is first reached at 3.24 eV across c and 3.02 eV along c.", "Up to 10 eV, the mean ε₂, smoothed, has peaks of 1.3 at 3.6 eV, 5.9 at 6.7 eV and 5.3 at 7.7 eV.", "Sunlight (AM1.5G) offers 2.3 mA/cm² above the band gap of 2.93 eV, of which a film 500 nm thick on a mirror, with no reflection at its front, absorbs 1.7. With only the radiative loss of a perfect absorber with that gap, a film's efficiency would be 4.1%.", "The order of its spins splits polarisations that the given structure makes alike, so the spread of the onsets is unsure, and the birefringence may owe something to that order.", "The remaining notes are on the crystal's structure and ground state.", "In its magnetic order, a distortion strains the crystal by up to 0.4%, which is averaged out in the structure that is given."]}, "run_times": {"this_property": ["HSE06 single point with band energies (14 atoms, 4×4×4 k-mesh, bands at 5 k-points, spin-polarised): 97 s on 16 vCPUs (AMD EPYC).", "r²SCAN+U single point with independent-particle optics, 2 runs (14 atoms, 245 k-points, spin-polarised): 15 s (1 k-point for the optics, 40 empty bands) and 5.2 min (57 empty bands) on 16 vCPUs (AMD EPYC).", "Together these used 1.9 vCPU-hours."]}}